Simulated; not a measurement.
{"formula": "Sc2Ir5GeSi2", "space_group": "P4/mbm", "property": "optical response and colour of a metal", "method": {"name": "r²SCAN", "program": "dft", "known_error": "In our tests on 21 metals, its reflectance near 633 nm missed the measured one by 4 percentage points in the median, but by 19 to 28 in copper, TiN and AuAl₂, and in an earlier test by 38 in VN."}, "notes": ["The spectrum is that of independent particles, without local fields or spin–orbit coupling. The free electrons' damping isn't calculated, but taken as 0.1 eV. The transitions between bands are smeared by 0.1 eV, and their lifetimes, which would smooth peaks and dips, are left out.", "A reflectance is a flat surface's at normal incidence, and the colour is that of its mirror reflection in daylight. They and ε are means over polarisations. The film is free-standing and has that mean ε, and the sunlight is AM1.5G. The sphere is far smaller than the wavelength, and a value for a range is a mean over photon energy.", "The lowest plasmon is taken as the first energy at which ε₁ rises through zero with an ε₂ under 2, or under 5 if that zero is sharp. The strongest peak of energy loss can lie far higher. Over 8 eV ε₁ often grazes zero, so the plasmon can be many eV wide, and another zero could have counted. Its energy hasn't been tested against measurement."], "caution": "Some of these results are doubtful; see the notes after them.", "structure": {"cell": {"a": 9.327, "c": 3.48}, "sites": [["Sc", "4g", 0.1732, 0.6732, 0], ["Ir", "2c", 0, 0.5, 0.5], ["Ir", "8j", 0.0705, 0.2071, 0.5], ["Ge", "2a", 0, 0, 0], ["Si", "4g", 0.3738, 0.8738, 0]], "relaxed_in": "r²SCAN", "starting_structure": "a calculated one from the Alexandria database"}, "values": {"unscreened_plasma_energy_of_free_electrons_eV": 4.78, "least_unscreened_plasma_energy_over_polarisations_eV": 2.25, "polarisation_of_plasmon_and_onset": "along c", "lowest_plasmon_eV": 20.22, "interband_onset_eV": null, "reflectance_percent": {"450 nm": 43, "550 nm": 47, "633 nm": 52, "650 nm": 54}, "permittivity_at_633_nm": {"ε1": 9.6, "ε2": 14}, "interband_ε2": {"0.5 eV": 43, "0.75 eV": 21, "1 eV": 15, "1.25 eV": 13, "1.5 eV": 13, "2 eV": 14, "3 eV": 17, "5 eV": 13}, "colour_CIELAB": {"L*": 75, "a*": 2, "b*": 4, "C*": 5}, "sunlight_absorbed_by_an_opaque_piece_percent": 45, "daylight_through_a_10_nm_film_percent": 26, "width_of_hyperbolic_range_eV": 0.34, "absorption_of_a_small_sphere_in_water_um2_per_um3": {"400 to 700 nm": 13, "700 to 1350 nm": 3.3}, "mean_interband_ε2_from_800_to_2500_nm": 19}, "ground_state": {"method": "r²SCAN", "program": "dft", "energy_above_hull_meV_per_atom": 85, "magnetic_order": "none"}, "notes_on_the_results": {"notes": ["The free electrons' plasma energy is 4.78 eV (2.3 across c and 7.6 along c). The plasmon is given for light polarised along c, where the crystal conducts best. That polarisation's ε₁ first rises through zero at 2.37 eV, but with an ε₂ of 7.9 that is too damped to count as a plasmon. The lowest zero that is sharp, or has little loss, is the plasmon at 20.22 eV.", "Up to 8 eV, the mean ε₂ of the transitions between bands has a local peak of 18 at 2.4 eV. For light polarised along c, the ε₂ of the transitions between bands is already over 1 at 0.3 eV, the lowest energy that is looked at, so no onset is given. A clear window, in which it stays under 1 just above the plasmon, is looked for only where the plasmon lies under 5 eV.", "At 633 nm, by axis, ε is 18 + 18i across c and −6.5 + 7.0i along c. Depending on the polarisation, it reflects 48% across c and 62% along c, a contrast of 14 points.", "The absorption of a small sphere of it in water has no strong, clear peak between 0.5 and 5 eV, but rises to 38 μm² per μm³ by 5 eV. The sphere's plasmon needs ε₁ near −3.5 and a small ε₂.", "From 1.04 eV to 1.38 eV the crystal is hyperbolic: ε₁ is negative for one polarisation and positive for another, and in both larger in size than ε₂. The loss matters least at 1.24 eV, where ε is 19 + 14i across c and −36 + 13i along c. Its lower end is set by the positive ε₁, and just beyond it ε is 15 + 15i across c. Its upper end is set by the positive ε₁, and just beyond it ε is 17 + 18i across c. The next widest such range is from 1.49 to 1.76 eV.", "Its free electrons move almost only along one direction. Such a metal often opens a gap by a Peierls distortion, which needs a larger cell or less symmetry than the relaxation allows."]}, "run_times": {"this_property": ["r²SCAN single point with independent-particle optics (20 atoms, 224 k-points, 112-point k-mesh for the optics, 297 bands, k·p interpolation between the k-points): 9.8 min on 4 vCPUs (Intel Xeon)."]}}